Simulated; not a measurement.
{"formula": "Nb3WMo2", "space_group": "Imma", "property": "plasma frequency and Fermi velocity", "method": {"name": "r²SCAN", "program": "The DFT code and BoltzTraP2 26.3.1", "known_error": "In our tests on 28 metals, its plasma frequencies missed the measured ones by 13% in the median and were mostly too high, most of all in the magnets Fe and FeSn, at 1.7 and 2.6 times the measured."}, "notes": ["BoltzTraP2 interpolated the bands from 3306 irreducible k-points. The sums over the Fermi surface are at 300 K, without spin–orbit coupling. The plasma frequency is Drude's, unscreened. All electrons are taken to have one mean free path λ, which isn't calculated. Correlations that make electrons heavier are left out."], "values": {"plasma_frequency_eV": 7.62, "rms_fermi_velocity_1e5_m_per_s": 8.26, "resistivity_times_mean_free_path_1e-16_ohm_m2": 7.29, "lowest_plasma_frequency_eV": 7.03, "highest_plasma_frequency_eV": 8.13, "resistivity_times_mean_free_path_along_best_axis_1e-16_ohm_m2": 6.48, "resistivity_times_mean_free_path_along_worst_axis_1e-16_ohm_m2": 8.49}, "structure": {"cell": {"a": 4.556, "b": 6.443, "c": 13.669}, "sites": [["Nb", "4a", 0, 0, 0], ["Nb", "8h", 0, 0.0011, 0.3337], ["W", "4e", 0, 0.25, 0.8326], ["Mo", "4e", 0, 0.25, 0.1665], ["Mo", "4e", 0, 0.25, 0.5008]], "relaxed_in": "r²SCAN", "starting_structure": "a calculated one from the Alexandria database"}, "ground_state": {"method": "r²SCAN", "program": "dft", "energy_above_hull_meV_per_atom": 10, "magnetic_order": "none"}, "notes_on_the_results": {"notes": ["The plasma frequency is 8.13 eV along b, 7.67 along c and 7.03 along a, with a root mean square of 7.62. On their own k-mesh, these sums have 0.54 states per eV and atom at the Fermi level.", "The resistivity times λ is 6.48 × 10⁻¹⁶ Ω m² along b, 7.18 along c and 8.49 along a, with a harmonic mean of 7.29."]}, "run_times": {"this_property": ["r²SCAN single point with band energies, 12 runs (12 atoms, 240 k-points): from 12 s (bands at 77 k-points) to 36 s (bands at 1,102 k-points) on 16 vCPUs (AMD EPYC), summing to 5.0 min.", "BoltzTraP2, band interpolation and Boltzmann transport, 4 runs (12 atoms): from 15 s (12 bands, 77 irreducible k-points) to 30 s (14 bands, 1,178 irreducible k-points) on 4 vCPUs (Intel Xeon), summing to 81 s.", "BoltzTraP2, band interpolation and Boltzmann transport (12 atoms, 14 bands, 3,306 irreducible k-points): 58 s on 32 vCPUs (AMD EPYC).", "Together these used 1.9 vCPU-hours."]}}